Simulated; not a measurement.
{"formula": "SrLa3Co2Ti2O12", "space_group": "C222", "property": "altermagnetism and spin splitting", "method": {"name": "r²SCAN+U (U = 2.3 eV on Co and 1.4 eV on Ti)", "program": "dft", "known_error": "Its classing of a given order agreed with a second analysis for all 137 antiferromagnets in our tests, so it is as sure as the calculated order and structure."}, "notes": ["These values belong to the calculated collinear order, which may well not be the real one, and another order would have others.", "The remaining notes are on the crystal's structure and ground state.", "r²SCAN+U can choose the wrong magnetic order, or give one to a crystal that really has none.", "With a U, an order of the d orbitals can distort a crystal far more than it really does."], "caution": "The crystal's structure or ground state is in some doubt; see the notes after the results.", "structure": {"cell": {"a": 7.76, "b": 7.782, "c": 7.985}, "sites": [["Sr", "2a", 0, 0, 0], ["La", "2b", 0, 0.5, 0], ["La", "2c", 0.5, 0, 0.5], ["La", "2d", 0, 0, 0.5], ["Co", "4k", 0.25, 0.25, 0.2494], ["Ti", "4k", 0.25, 0.25, 0.7527], ["O", "4k", 0.25, 0.25, 0.5052], ["O", "4k", 0.25, 0.25, 0.9937], ["O", "8l", 0.0039, 0.2046, 0.7426], ["O", "8l", 0.1984, 0.4954, 0.7488]], "relaxed_in": "r²SCAN+U (U = 2.3 eV on Co and 1.4 eV on Ti)", "starting_structure": "a calculated one from the Materials Project"}, "values": {"is_altermagnet": false, "largest_spin_moment_within_a_sphere_μB": 2.82}, "ground_state": {"method": "r²SCAN+U", "program": "dft", "energy_above_hull_meV_per_atom": 44, "magnetic_order": "antiferromagnetic", "kind_of_order_is_decided_in_this_method": false}, "notes_on_the_results": {"notes": ["In the calculated order, spins are parallel out to 5.50 Å, and opposed in half of the Co–Co pairs at 5.57 Å and in none at 7.76 Å. The real crystal's pattern can be another.", "It isn't an altermagnet, since a translation takes one spin's atoms to the other's, which makes the two spins' bands the same at every k-point. Of the orders that were searched, the best altermagnet lies 5.8 meV per Co higher.", "The remaining notes are on the crystal's structure and ground state.", "The crystal's relaxation began in space group P-4m2 with 20 atoms in the primitive cell, and didn't keep that symmetry.", "The ground state's Fermi level lies about 0.2 eV below a gap of about 1.5 eV, with 2 holes between them for every 40 atoms. A functional without exact exchange, or a high symmetry, can spread out a carrier that the real crystal traps.", "The crystal comes out as a metal with its U, which suits insulators: a U favours moments, and an order of charges or orbitals that would open a gap can be missed."]}}